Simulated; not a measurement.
{"formula": "Sc5ZnSn3", "space_group": "P6_3/mcm", "property": "orbital make-up of the electronic states", "method": {"name": "r²SCAN, with Löwdin's projections of the states", "program": "our DFT code", "known_error": "In our tests on 61 crystals, our DFT code and VASP agreed within 0.05 eV on a centre and 1 point on a share nine times in ten, but another choice of orbitals often changes a share by 10 to 60% of itself, and typically moves a centre by 0.1 eV, or by 0.3 for an early metal's d and 0.7 for a metal's p."}, "notes": ["Our DFT code projects the states on free atoms' orbitals, made orthogonal by Löwdin's method, and our own script averages over energy, so counts and shares are approximate.", "A shell's centre is the mean energy of the middle 80% of its filled states, over all its element's atoms, and its marks are the means around their 10% and 90% points. Its count includes its share of the bonds, so a formally empty shell has one too.", "In our tests against measurement (in arXiv:1505.05245 and arXiv:2007.11150), r²SCAN put the d states of Zn and Cd 1.6 to 3.2 eV too high.", "Energies are from the Fermi level, and states are counted down to −17 eV. A shell may have gaps between its marks, so its centre is a mean and needn't be a level. Weight in a distant band can pull a mark far out, and the centre too.", "Densities of states are of both spins, and are converged to about 5%, except beside narrow peaks and in dips. Those at the Fermi level are averaged over about 0.1 eV, so beside a steep edge they take in its tail.", "The rest of the states lies in shells that aren't named, such as most elements' outer s, or in no orbital, as between the atoms. Most metals' empty p shells aren't projected on, so their neighbours' counts and shares take in part of that weight.", "The d shell of Sc is wide enough to take in part of the neighbours' states, so its weight in the filled states and at the Fermi level can be too high.", "These states are calculated without spin–orbit coupling, which would split Sn 5p."], "structure": {"cell": {"a": 8.604, "c": 6.141}, "sites": [["Sc", "4d", "1/3", "2/3", 0], ["Sc", "6g", 0.2675, 0, 0.25], ["Zn", "2b", 0, 0, 0], ["Sn", "6g", 0.6174, 0, 0.25]], "relaxed_in": "r²SCAN", "starting_structure": "a guess, made by putting other elements into another crystal's structure, and relaxing or resizing it with learned potentials"}, "values": {"filled_shells": {"Sc 3d": {"electrons_per_atom": 1.9, "centre_eV": -1.61, "lower_mark_eV": -5.1, "upper_mark_eV": -0.2}, "Zn 3d": {"electrons_per_atom": 9.9, "centre_eV": -7.59, "lower_mark_eV": -7.8, "upper_mark_eV": -7.4}, "Sn 5s": {"electrons_per_atom": 1.4, "centre_eV": -7.74, "lower_mark_eV": -8.8, "upper_mark_eV": -5.2}, "Sn 5p": {"electrons_per_atom": 3.4, "centre_eV": -2.47, "lower_mark_eV": -4.5, "upper_mark_eV": -1.1}}, "states_at_the_fermi_level_per_eV_per_atom": 0.72, "mean_states_per_eV_per_atom_in_ranges_from_the_fermi_level": {"−1.5 to 0 eV": 0.57, "−0.3 to 0 eV": 0.72, "0 to 0.3 eV": 0.97, "0 to 1.5 eV": 0.78}, "shares_at_the_fermi_level_percent": {"Sc 3d": 84, "Sn 5p": 5, "the rest": 11}, "states_at_the_fermi_level_per_eV_per_atom_of_its_element": {"Sc 3d": 1.08, "Zn 3d": 0.009, "Sn 5s": 0.01, "Sn 5p": 0.098}}, "ground_state": {"method": "r²SCAN", "program": "our DFT code", "energy_above_hull_meV_per_atom": 1, "magnetic_order": "none"}, "notes_on_the_results": {"notes": ["Within 1.5 eV of the Fermi level the density of states, per eV and atom and averaged over about 0.1 eV, is highest (1.24) at +0.40 eV. It stays above half of that from −0.38 to +0.83 eV. Within 1.5 eV of the Fermi level it is lowest (0.15) at −0.60 eV."]}, "run_times": {"this_property": ["Our DFT code, r²SCAN single point with density of states (18 atoms, 150 k-points, 891-point k-mesh for the density of states): 30 s on 16 vCPUs (AMD EPYC)."]}}